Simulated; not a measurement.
{"reaction": "In(NHtBu)3 → In(NH2)(NHtBu)2 + Me2C=CH2", "what": "Loss of an alkene from NHtBu in tris(tert-butylamido)indium, in the gas", "ligands": {"NHtBu": "tert-butylamido", "NH2": "amido"}, "about": "Each species is calculated as one uncharged molecule in vacuum, in its lowest form found, whatever its form in a real solid, liquid or vapour. Molecules are chosen to fill series, and some have never been made.", "series": ["Loss of an alkene from NHtBu in M(NHtBu)3, in the gas", "Loss of an alkene from X in InX3, in the gas", "Loss of an alkene from NHtBu in In(NHtBu)Z2, in the gas"], "method": {"program": "The DFT code, in Gaussian basis sets, with all electrons and scalar relativity (X2C).", "structures": "Shapes, conformers and spins were searched with the learned potential OrbMol-v2. The lowest few of each spin were then relaxed in PBE0-D3(BJ), which also gave the harmonic vibrations. That used x2c-TZVPPall on C and H, and the energies' basis on other atoms.", "energies": "Single points on those structures, each with a search for lower electronic states, in x2c-TZVPPall (quadruple zeta from K on) with added diffuse functions, and with no counterpoise correction. Open shells are unrestricted, and so is a singlet where that lowers it. Each species has the spin that is lowest in ωB97M-V, which is the main method. ωB97M(2) is a double hybrid.", "CCSD(T)": "On restricted Hartree–Fock orbitals, in x2c-TZVPPall, plus MP2's change on going to x2c-QZVPPall with added diffuse functions. Hf to Hg instead have cc-pwCVTZ-PP and cc-pwCVQZ-PP, with core potentials. The valence is correlated, with any shells just under it, and the rest is frozen. It isn't extrapolated to a complete basis.", "thermal_terms": "An ideal gas at 1 bar, of rigid rotors with PBE0-D3(BJ)'s unscaled harmonic vibrations. The entropy of modes under about 100 cm⁻¹ is damped by Grimme's formula. Only one conformer counts, so entropies and free energies of floppy molecules are rough. All the methods share these terms, and the spin–orbit shift.", "charges_and_bond_orders": "Intrinsic charges and spin populations come from the DFT code's own form of intrinsic atomic orbitals, and bond orders are Wiberg–Mayer indices in similar orbitals.", "spin_orbit_coupling": "Its shift is that of self-consistent two-component PBE0, in a triple-zeta basis with spin–orbit core potentials on heavy atoms. A light degenerate radical has its first-order lowering instead, and a free F, Cl or Br atom has its hydride's shift plus that lowering (an atom's from the DFT code's built-in PBE atom)."}, "check_against_measurements": "This kind of step is unchecked, as the check had no such case. On 16 measured enthalpies of reductive elimination (of H2, CH4, SiH4 or a halogen, mostly from groups 13 and 14), ωB97M-V is off by a mean of 11 kJ/mol (3.7%), and passes the marks that were set beforehand.", "check_of_the_search": "Of 139 random reactions that were searched again, with 2.5 times the effort and other random starts, 0 of 263 species and 2 of 32 saddles came out over 4 kJ/mol lower. The largest fall in a barrier was 41 kJ/mol (13%). The reaction enthalpies moved by a mean of 0.1 kJ/mol (0.04%). That leaves out 1 whose repeat hadn't ended.", "products_less_reactants": {"enthalpy_at_298_K_kJ_per_mol": {"ωB97M-V": 63.2, "PBE0-D3(BJ)": 68.4, "r²SCAN-D4": 62.2, "ωB97M(2)": 67.0, "CCSD(T)": 64.7}, "agreement": "The 5 values agree on its sign. They span 6 kJ/mol, or 10% of ωB97M-V's.", "its_parts_kJ_per_mol": {"ωB97M-V electronic energy": 72.9, "spin–orbit shift": 0.0, "PBE0-D3(BJ) zero-point energy": -12.2, "heating to 298 K": 2.5}, "PBE0-D3(BJ)_entropy_at_298_K_J_per_mol_K": 198, "ωB97M-V_Gibbs_energy_at_1_bar_kJ_per_mol": {"298 K": 4, "500 K": -38, "700 K": -81}, "D3(BJ)_dispersion's_part_of_PBE0's_value_kJ_per_mol": 19.9}, "barrier": {"path": "One step, in the reactant's spin, in which a hydrogen moves from the alkyl group's second carbon to the ligand's donor atom, whose bond to that group breaks. No other mechanism was searched, and one may be faster.", "search": "It's the lowest found in 48 tries with the learned potential OrbMol-v2, refined in PBE0-D3(BJ). Only the potential's own saddle, which lies close by, was followed downhill to both sides.", "check_against_measurements": "This kind of step is unchecked, as the check had no such case. A check on 9 measured activation energies (of β-hydride elimination from alkyls of B, Al and Ga, and of the decay of SiH4, Si2H6 and GeH4) missed its marks, as only 5 gave a saddle in PBE0. With ωB97M-V added for such saddles, 9 of the same cases give one, and ωB97M-V is off by a mean of 10 kJ/mol (6.3%), and most on Si2H6, whose saddle lies under its products. Its changes between like molecules are 83% off, and too few are clear for a verdict.", "from_the_separate_reactants_to_the_saddle_without_tunnelling": {"enthalpy_at_298_K_kJ_per_mol": {"ωB97M-V": 259.7, "PBE0-D3(BJ)": 249.8, "r²SCAN-D4": 244.9, "ωB97M(2)": 263.9, "CCSD(T)": 262.6}, "agreement": "The 5 values agree on its sign. They span 19 kJ/mol, or 7% of ωB97M-V's.", "its_parts_kJ_per_mol": {"ωB97M-V electronic energy": 277.0, "spin–orbit shift": 0.0, "PBE0-D3(BJ) zero-point energy": -16.6, "heating to 298 K": -0.7}, "PBE0-D3(BJ)_entropy_at_298_K_J_per_mol_K": -5, "ωB97M-V_Gibbs_energy_at_1_bar_kJ_per_mol": {"298 K": 261, "500 K": 263, "700 K": 264}, "D3(BJ)_dispersion's_part_of_PBE0's_value_kJ_per_mol": -4.5}, "saddle_in_PBE0-D3(BJ)": {"imaginary_wavenumber_cm⁻¹": 1310, "breaking": [{"bond": "C–H", "length_Å": 1.648, "order": 0.32}, {"bond": "N–C", "length_Å": 1.545, "order": 0.88}], "forming": [{"bond": "N–H", "length_Å": 1.166, "order": 0.54}], "moving_hydrogen's_intrinsic_charge_e": 0.28, "centre's_intrinsic_charge_e": 1.04, "atoms_Å": "In 0.000 0.000 0.000; C 0.028 -2.629 2.021; C -1.401 -2.201 1.722; C -2.240 -3.434 1.385; C -1.991 -1.505 2.949; N -1.398 -1.319 0.567; H 0.633 -1.769 2.328; H 0.486 -3.087 1.141; H 0.058 -3.352 2.838; H -1.818 -3.954 0.524; H -3.262 -3.141 1.135; H -2.283 -4.127 2.229; H -1.392 -0.630 3.214; H -3.008 -1.164 2.741; H -2.027 -2.172 3.814; H -2.324 -0.977 0.334; C 2.685 1.769 -1.113; C 3.007 0.883 0.081; C 3.064 1.740 1.348; C 4.363 0.215 -0.138; N 2.002 -0.168 0.189; H 3.465 2.519 -1.258; H 2.608 1.171 -2.024; H 1.743 2.303 -0.965; H 3.282 1.119 2.219; H 2.103 2.232 1.517; H 3.835 2.512 1.280; H 4.347 -0.387 -1.048; H 5.160 0.957 -0.221; H 4.606 -0.443 0.700; H 2.267 -0.841 0.895; C -1.797 3.618 -1.703; C -1.709 2.473 -0.710; C -1.053 2.929 0.584; C -3.016 1.717 -0.579; N -0.887 1.349 -1.378; H -0.812 4.028 -1.948; H -2.406 4.421 -1.287; H -2.275 3.278 -2.624; H -1.037 2.115 1.322; H -1.638 3.733 1.032; H -0.031 3.297 0.445; H -1.954 0.911 -1.548; H -3.207 1.371 0.442; H -3.881 2.275 -0.938; H -0.303 1.660 -2.155"}}, "rates": {"method": "Transition-state theory for this one path, with no tunnelling or recrossing. It's capped where the step or its reverse would outrun the collisions of hard spheres 5 Å across. It's the forward rate alone, in the high-pressure limit, so a small molecule at a reactor's pressure can be far slower, and a surface far faster. The rates aren't checked against measurements, and an error of 10 kJ/mol changes one 8-fold at 300 °C. The methods share their entropies, whose error can be tenfold too, and isn't in the spread.", "200 °C": {"log10_of_the_rate_per_s": {"ωB97M-V": -16.0, "PBE0-D3(BJ)": -14.9, "r²SCAN-D4": -14.3, "ωB97M(2)": -16.4, "CCSD(T)": -16.3}, "spread_across_methods_in_powers_of_ten": 2.1, "in_ωB97M-V": {"set_by": "the saddle", "ΔH_kJ_per_mol": 259, "log10_of_the_prefactor_of_exp(−ΔH/RT)_per_s": 12.6}}, "300 °C": {"log10_of_the_rate_per_s": {"ωB97M-V": -10.9, "PBE0-D3(BJ)": -10.0, "r²SCAN-D4": -9.6, "ωB97M(2)": -11.3, "CCSD(T)": -11.2}, "spread_across_methods_in_powers_of_ten": 1.7, "in_ωB97M-V": {"set_by": "the saddle", "ΔH_kJ_per_mol": 259, "log10_of_the_prefactor_of_exp(−ΔH/RT)_per_s": 12.7}}, "400 °C": {"log10_of_the_rate_per_s": {"ωB97M-V": -7.3, "PBE0-D3(BJ)": -6.6, "r²SCAN-D4": -6.2, "ωB97M(2)": -7.7, "CCSD(T)": -7.6}, "spread_across_methods_in_powers_of_ten": 1.5, "in_ωB97M-V": {"set_by": "the saddle", "ΔH_kJ_per_mol": 259, "log10_of_the_prefactor_of_exp(−ΔH/RT)_per_s": 12.7}}}, "species": [{"species": "In(NHtBu)3", "name": "tris(tert-butylamido)indium", "formula": "C12H30InN3", "spin": "singlet", "starts_relaxed": {"by the learned potential": 48, "by DFT, until clearly higher": 2}, "in_PBE0-D3(BJ)": {"bonds_to_the_centre": [{"ligand": "NHtBu", "count": 1, "distances_Å": {"In–N": 2.037}, "bond_order": 0.89, "relaxed_force_constant_N_per_m": 234, "ligand's_intrinsic_charge_e": -0.34}, {"ligand": "NHtBu", "count": 2, "distances_Å": {"In–N": 2.026}, "bond_order": 0.91, "relaxed_force_constant_N_per_m": 249, "ligand's_intrinsic_charge_e": -0.34}], "angles_degrees": {"N–In–N": [118, 121]}, "centre's_charge_e": {"intrinsic": 1.01, "Bader": 1.6}, "dipole_moment_D": 0.4, "highest_filled_level_eV": -6.02, "orbital_gap_eV": 5.4, "zero_point_energy_kJ_per_mol": 1083.5, "entropy_at_298_K_J_per_mol_K": 660, "strongest_harmonic_infrared_bands_[cm⁻¹,km/mol]": [[645, 79], [1257, 363], [3032, 140], [3115, 256], [3130, 195]], "atoms_Å": "In 0.000 0.000 0.000; C -0.198 -2.116 2.775; C -1.123 -2.413 1.600; C -0.477 -3.455 0.684; C -2.443 -2.966 2.132; N -1.407 -1.162 0.906; H -0.679 -1.420 3.464; H 0.737 -1.659 2.440; H 0.054 -3.029 3.318; H 0.472 -3.083 0.286; H -1.131 -3.672 -0.163; H -0.277 -4.392 1.210; H -2.921 -2.237 2.788; H -3.127 -3.188 1.308; H -2.285 -3.890 2.692; H -2.264 -1.230 0.374; C 2.872 1.388 -0.988; C 3.154 0.046 -0.332; C 4.258 0.217 0.713; C 3.619 -0.947 -1.399; N 1.951 -0.433 0.331; H 3.780 1.801 -1.429; H 2.136 1.280 -1.789; H 2.495 2.104 -0.252; H 4.458 -0.733 1.215; H 3.951 0.940 1.471; H 5.191 0.559 0.258; H 2.845 -1.074 -2.159; H 4.536 -0.611 -1.891; H 3.816 -1.924 -0.951; H 2.114 -1.333 0.759; C -1.958 3.042 -2.444; C -1.807 2.307 -1.113; C -1.867 3.319 0.034; C -2.943 1.307 -0.957; N -0.537 1.594 -1.129; H -1.136 3.749 -2.587; H -2.894 3.604 -2.484; H -1.940 2.331 -3.272; H -1.771 2.808 0.994; H -2.808 3.875 0.034; H -1.049 4.039 -0.050; H -2.891 0.545 -1.738; H -2.901 0.821 0.021; H -3.911 1.807 -1.031; H 0.226 2.229 -1.316"}}, {"species": "In(NH2)(NHtBu)2", "name": "amidobis(tert-butylamido)indium", "formula": "C8H22InN3", "spin": "singlet", "starts_relaxed": {"by the learned potential": 48, "by DFT, until clearly higher": 2}, "in_PBE0-D3(BJ)": {"bonds_to_the_centre": [{"ligand": "NH2", "count": 1, "distances_Å": {"In–N": 2.034}, "bond_order": 0.9, "relaxed_force_constant_N_per_m": 235, "ligand's_intrinsic_charge_e": -0.38}, {"ligand": "NHtBu", "count": 2, "distances_Å": {"In–N": 2.021}, "bond_order": 0.9, "relaxed_force_constant_N_per_m": 247, "ligand's_intrinsic_charge_e": -0.33}], "angles_degrees": {"N–In–N": [114, 123, 124]}, "centre's_charge_e": {"intrinsic": 1.06, "Bader": 1.61}, "dipole_moment_D": 0.78, "highest_filled_level_eV": -6.04, "orbital_gap_eV": 5.29, "zero_point_energy_kJ_per_mol": 788.0, "entropy_at_298_K_J_per_mol_K": 569, "strongest_harmonic_infrared_bands_[cm⁻¹,km/mol]": [[448, 97], [1259, 273], [3033, 123], [3116, 124], [3129, 148]], "atoms_Å": "In 0.000 0.000 0.000; N 1.790 -0.172 -0.952; H 1.756 -0.617 -1.859; H 2.531 -0.606 -0.421; C 0.902 2.260 2.954; C 0.829 0.731 2.927; C 2.183 0.173 2.514; C 0.474 0.217 4.321; N -0.188 0.263 1.995; H 1.646 2.617 3.671; H 1.167 2.644 1.966; H -0.066 2.682 3.233; H 2.143 -0.917 2.444; H 2.950 0.441 3.242; H 2.495 0.579 1.548; H -0.509 0.587 4.626; H 0.441 -0.873 4.325; H 1.202 0.550 5.065; H -1.106 0.573 2.280; C -3.727 0.936 -1.894; C -3.016 -0.066 -0.983; C -3.270 0.310 0.469; C -3.572 -1.468 -1.242; N -1.588 -0.023 -1.247; H -3.538 0.697 -2.943; H -4.809 0.923 -1.737; H -3.357 1.945 -1.706; H -4.339 0.328 0.684; H -2.809 -0.418 1.144; H -2.865 1.302 0.686; H -4.650 -1.513 -1.067; H -3.387 -1.765 -2.277; H -3.083 -2.195 -0.590; H -1.383 -0.271 -2.204"}}, {"species": "Me2C=CH2", "name": "isobutene", "formula": "C4H8", "smiles": "C=C(C)C", "spin": "singlet"}], "run_times": ["search over shapes, conformers and spins, with the learned potential OrbMol-v2, 3 runs (12 to 46 atoms): 18 to 529 s each on 4 vCPUs (AMD EPYC, Intel Xeon).", "PBE0-D3(BJ) relaxations and vibrations, in the DFT code, 2 runs (34 to 46 atoms): 451 to 896 s each on 16 vCPUs (AMD EPYC).", "single points in four functionals, with PBE0's charges and bond orders, in the DFT code, 3 runs (34 to 46 atoms): 192 to 449 s each on 16 vCPUs (AMD EPYC).", "PBE0-D3(BJ) relaxations and vibrations, in the DFT code (12 atoms): 16 s on 4 vCPUs (AMD EPYC).", "single points in four functionals, with PBE0's charges and bond orders, in the DFT code (12 atoms): 53 s on 4 vCPUs (AMD EPYC).", "PBE0 single points without and with spin–orbit coupling, in the DFT code, 3 runs (34 to 46 atoms): 30 to 49 s each on 16 vCPUs (AMD EPYC).", "CCSD(T) in a triple-zeta basis, and MP2 in a quadruple-zeta one, in the DFT code, 3 runs (34 to 46 atoms): 53 to 220 s each on one H200.", "PBE0 single points without and with spin–orbit coupling, in the DFT code (12 atoms): 4 s on 4 vCPUs (AMD EPYC).", "CCSD(T) in a triple-zeta basis, and MP2 in a quadruple-zeta one, in the DFT code (12 atoms): 16 s on 8 vCPUs (AMD EPYC).", "search for the saddle point, with the learned potential OrbMol-v2 (46 atoms): 2,843 s on 4 vCPUs (AMD EPYC).", "PBE0-D3(BJ) saddle search and vibrations, in the DFT code (46 atoms): 782 s on 16 vCPUs (AMD EPYC)."]}